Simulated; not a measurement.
{"material": "amorphous Ge₃₉Se₅₀S₁₁", "family": "selector and phase-change alloys", "design": {"base": "Se", "second": "S", "second_percent": 11, "third": "Ge", "third_percent": 39, "fourth": null, "fourth_percent": 0}, "nominal_atomic_percent": {"Ge": 39.0, "S": 11.0, "Se": 50.0}, "method": "One cell of this glass, which learned potentials quenched from the melt and DFT then relaxed. One cell's values scatter about the glass's. The melts were cooled under a load, which was chosen to bring six trial glasses near their measured densities. So fast a quench leaves more disorder than a real glass has, and the composition may really crystallise or unmix. VASP then calculated the cells in r²SCAN+rVV10 at one k-point, without spin. A cell counts as relaxed if no force is over 0.15 eV/Å. A learned potential proposes how the ions follow a strain or a field, and directions in which it slides are pinned. That can leave one cell's modulus a fifth too high. The moduli are Voigt's averages, an upper bound. Neighbours are counted within 0.4 Å of the sum of their covalent radii but not across four-membered rings, and their means are over the atoms. The mean bond length averages each kind of bond's median. The formation energy is from the elements' crystals and molecules, whose runs had their own cutoff and k-meshes, with no correction. The electrons' responses are plain r²SCAN's. The spectrum is of independent electrons on a finer mesh, with the empty bands raised by HSE06's shift. Tauc's line is fitted where α is 100,000 to 400,000 per cm. The index is at 1550 nm, from that spectrum alone. The index leaves out the defects' absorption, below the Tauc gap or under 0.25 eV in r²SCAN. A nearly gapless cell's index can be a fifth from the others'.", "check_against_measurements": {"summary": "Against measurements on chalcogenide films and glasses, this method's mean error, and its root-mean-square error in a change, were: density 3% low and 4% (32 cases, and 1 with no value); Young's modulus 14% low and 20% (32 cases); index 7% high and 11% (18 cases); dielectric constant κ 4% high and 24% (8 cases, and 2 with no value); Tauc gap 22% low and 29% (27 cases). Over amorphous materials of all sorts, they were 1% high and 2% for 50 bond lengths, and 1% high and 13% for 53 coordination numbers. Between like materials the Tauc gap did no better than predicting no change. There were too few cases to judge dielectric constant κ. No formation energy or thermal conductivity was compared.", "properties": {"density": {"bar": "met", "least_change_taken_as_resolved": "10%"}, "Young's modulus": {"bar": "missed, with an error in a change of 20%, against a bar of 13% and 44% for predicting no change", "least_change_taken_as_resolved": "22%"}, "refractive index": {"bar": "missed, with an error in a change of 11%, against a bar of 3.5% and 22% for predicting no change", "least_change_taken_as_resolved": "13%"}, "mean bond length": {"bar": "missed, with an error in a change of 2.7% among films, against a bar of 2% and 22% for predicting no change", "least_change_taken_as_resolved": "4%"}, "mean coordination number": {"bar": "missed, with an error in a change of 13% (15% among films), against a bar of 10% and 69% for predicting no change", "least_change_taken_as_resolved": "17%"}}, "failed": {"Tauc gap, between like materials": "an error in a change of 29%, against a bar of 9% and 24% for predicting no change"}}, "atoms_in_the_cell": {"Ge": 39, "S": 11, "Se": 50}, "density_g_per_cm3": 4.24, "youngs_modulus_gpa": 21.15, "mean_coordination": 2.74, "mean_bond_length_angstrom": 2.383, "formation_energy_ev_per_atom": -0.197, "bulk_modulus_gpa": 17.918, "shear_modulus_gpa": 8.114, "failures": [], "structure_from_the_learned_potential": {"cubic_cell_side_angstrom": 14.024, "positions_angstrom": {"Ge": [[0.104, 11.216, 6.495], [3.192, 11.445, 5.991], [6.923, 8.319, 5.666], [9.244, 7.281, 7.365], [3.864, 5.03, 0.311], [10.033, 0.163, 5.637], [1.411, 7.46, 13.793], [12.056, 5.775, 2.667], [11.876, 2.53, 8.648], [13.504, 4.468, 5.798], [6.218, 1.631, 6.765], [5.603, 0.417, 2.127], [8.695, 0.025, 8.601], [13.463, 12.349, 2.172], [13.386, 10.16, 13.81], [12.685, 11.91, 4.582], [7.279, 8.563, 1.239], [4.991, 9.691, 3.654], [4.252, 0.503, 12.848], [3.788, 3.27, 3.417], [11.514, 9.345, 2.861], [0.108, 7.003, 3.2], [1.577, 1.695, 10.452], [3.522, 9.318, 8.327], [7.278, 8.531, 11.8], [3.531, 7.475, 10.602], [9.301, 7.42, 10.798], [4.502, 3.878, 8.6], [8.97, 0.836, 3.501], [0.904, 9.649, 10.878], [2.774, 3.347, 5.784], [8.176, 5.262, 13.283], [7.052, 3.628, 2.322], [5.087, 4.153, 11.995], [5.185, 11.135, 12.984], [11.437, 0.588, 10.898], [0.235, 0.75, 13.282], [12.297, 2.308, 2.746], [12.154, 8.895, 8.795]], "S": [[4.185, 2.608, 10.512], [3.712, 11.516, 3.839], [6.351, 3.881, 7.416], [10.445, 9.247, 10.23], [10.471, 7.453, 2.429], [5.381, 4.862, 3.141], [13.581, 9.149, 3.585], [0.647, 2.629, 5.368], [8.612, 4.928, 1.42], [4.583, 1.233, 3.926], [2.236, 9.263, 12.72]], "Se": [[12.033, 13.946, 13.055], [11.48, 11.029, 1.019], [1.128, 11.138, 1.028], [8.11, 2.899, 4.28], [2.843, 5.123, 7.399], [11.505, 7.782, 6.821], [6.49, 2.053, 0.675], [10.445, 0.962, 1.723], [10.553, 10.842, 4.446], [9.074, 5.752, 9.154], [13.097, 0.536, 9.145], [9.703, 13.082, 10.513], [12.612, 11.209, 8.341], [0.232, 0.611, 1.709], [7.29, 10.079, 4.113], [13.179, 11.037, 11.649], [0.833, 6.374, 5.39], [13.1, 7.794, 13.855], [5.309, 5.821, 10.14], [11.398, 4.631, 4.703], [8.281, 6.402, 5.4], [10.215, 6.305, 12.679], [9.844, 1.97, 7.335], [4.847, 9.048, 1.418], [1.883, 13.614, 11.995], [7.405, 13.154, 2.975], [2.169, 5.681, 12.486], [8.919, 12.479, 6.832], [1.571, 13.093, 6.514], [2.184, 7.154, 2.018], [6.658, 0.851, 9.167], [6.391, 6.905, 13.347], [5.405, 12.933, 11.424], [4.609, 7.921, 5.237], [10.823, 2.872, 10.727], [2.56, 3.181, 1.401], [12.385, 0.094, 5.397], [3.665, 1.634, 7.211], [0.021, 7.742, 9.719], [5.353, 9.41, 10.787], [7.486, 3.531, 11.869], [4.956, 11.187, 7.465], [7.737, 9.084, 7.755], [12.951, 4.546, 8.13], [1.76, 9.472, 6.258], [7.807, 10.29, 13.332], [4.165, 13.063, 0.903], [12.298, 4.227, 0.973], [0.482, 2.875, 12.387], [2.371, 10.994, 9.689]]}}, "structure_relaxed_by_dft": {"cubic_cell_side_angstrom": 14.085, "positions_angstrom": {"Ge": [[14.076, 11.217, 6.361], [3.153, 11.444, 6.032], [6.96, 8.322, 5.713], [9.31, 7.293, 7.421], [3.99, 5.074, 0.426], [10.176, 0.125, 5.595], [1.474, 7.503, 13.877], [12.179, 5.709, 2.732], [12.041, 2.517, 8.646], [13.654, 4.421, 5.833], [6.278, 1.582, 6.814], [5.609, 0.454, 2.135], [8.833, 0.039, 8.594], [12.913, 12.738, 1.8], [13.219, 10.106, 13.936], [12.803, 11.915, 4.288], [7.322, 8.763, 1.135], [5.065, 9.77, 3.706], [4.208, 0.566, 12.923], [3.849, 3.281, 3.54], [11.533, 9.252, 2.85], [0.154, 6.972, 3.201], [1.56, 1.78, 10.578], [3.358, 9.342, 8.395], [7.244, 8.584, 11.763], [3.537, 7.519, 10.581], [9.327, 7.484, 10.84], [4.607, 3.849, 8.645], [9.058, 0.825, 3.487], [0.828, 9.695, 11.015], [2.835, 3.311, 5.887], [8.18, 5.394, 13.419], [7.078, 3.647, 2.384], [5.159, 4.304, 12.024], [5.061, 11.159, 12.897], [11.592, 0.599, 10.958], [0.21, 0.854, 13.454], [12.445, 2.292, 2.706], [12.193, 8.94, 8.825]], "S": [[4.315, 2.676, 10.588], [3.751, 11.576, 3.896], [6.443, 3.853, 7.428], [10.405, 9.323, 10.184], [10.551, 7.271, 2.607], [5.445, 4.881, 3.292], [13.685, 9.129, 3.425], [0.722, 2.553, 5.472], [8.596, 5.018, 1.5], [4.668, 1.238, 4.006], [2.218, 9.333, 12.802]], "Se": [[12.064, 14.063, 13.167], [11.071, 10.434, 0.802], [0.738, 11.407, 0.964], [8.146, 2.856, 4.328], [2.936, 5.105, 7.481], [11.578, 7.75, 6.875], [6.478, 2.132, 0.696], [10.468, 1.086, 1.665], [10.66, 10.748, 4.479], [9.185, 5.765, 9.239], [13.295, 0.554, 9.229], [9.917, 13.117, 10.45], [12.654, 11.213, 8.328], [0.333, 0.783, 1.77], [7.361, 10.115, 4.207], [13.087, 10.986, 11.741], [0.929, 6.309, 5.378], [13.224, 7.693, 13.898], [5.384, 5.91, 10.089], [11.546, 4.565, 4.782], [8.313, 6.391, 5.472], [10.186, 6.525, 12.845], [10.027, 1.955, 7.306], [4.909, 9.271, 1.429], [1.818, 13.762, 12.099], [7.458, 13.236, 2.888], [2.394, 5.743, 12.613], [8.89, 12.606, 6.77], [1.529, 13.079, 6.559], [2.262, 7.182, 2.045], [6.814, 0.83, 9.24], [6.367, 7.027, 13.418], [5.426, 13.096, 11.52], [4.652, 7.959, 5.243], [10.93, 2.871, 10.696], [2.601, 3.297, 1.538], [12.493, 14.06, 5.453], [3.732, 1.603, 7.342], [14.064, 7.784, 9.808], [5.299, 9.456, 10.747], [7.57, 3.67, 11.972], [4.895, 11.152, 7.544], [7.787, 9.087, 7.809], [13.132, 4.532, 8.179], [1.732, 9.474, 6.26], [7.676, 10.455, 13.21], [4.12, 13.197, 0.93], [12.417, 4.198, 0.989], [0.443, 2.951, 12.473], [2.292, 11.042, 9.794]]}}, "run_times": ["melt and quench on a learned NEP in LAMMPS, and an anneal on PET-MAD-S 1.6, 6 runs (100 atoms): 1,357 to 1,400 s each on 4 vCPUs (AMD EPYC).", "r²SCAN+rVV10 relaxation in VASP, 6 runs (100 atoms): 494 to 1,598 s each on 16 vCPUs (AMD EPYC, Intel Xeon).", "r²SCAN response to a field in VASP, 4 runs (100 atoms): 1,577 to 2,764 s each on 16 vCPUs (AMD EPYC).", "r²SCAN+rVV10 force constants in VASP, 4 runs (100 atoms): 594 to 845 s each on 16 vCPUs (AMD EPYC).", "r²SCAN+rVV10 elastic constants in VASP, 6 runs (100 atoms): 727 to 1,247 s each on 16 vCPUs (AMD EPYC).", "HSE06 levels in VASP, 4 runs (100 atoms): 141 to 250 s each on 16 vCPUs (AMD EPYC, Intel Xeon).", "r²SCAN optical spectrum in VASP, 4 runs (100 atoms): 440 to 708 s each on 16 vCPUs (AMD EPYC)."]}